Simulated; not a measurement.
{"formula": "FrCuVF6", "space_group": "Imma", "property": "a calculation that gave no result", "of": {"calculation": "magnetocrystalline anisotropy", "settings": {"functional": "r2SCAN", "self-consistent": false}}, "method": {"name": "magnetocrystalline anisotropy, for the crystal as relaxed in r²SCAN+U (U = 1 eV on V)", "program": "dft"}, "notes": ["The remaining notes are on the crystal's structure and ground state.", "Nearly all the compounds of Fr from which the hull is built are copies of like elements' compounds, so a missing competing phase is likelier than usual.", "A non-collinear magnetic order, of which none was calculated, may be lower.", "r²SCAN+U can choose the wrong magnetic order, or give one to a crystal that really has none."], "caution": "The crystal's structure or ground state is in some doubt; see the notes after the results.", "structure": {"cell": {"a": 7.112, "b": 7.568, "c": 10.572}, "sites": [["Fr", "4e", 0, 0.25, 0.6217], ["Cu", "4c", 0.25, 0.25, 0.25], ["V", "4a", 0, 0, 0], ["F", "4e", 0, 0.25, 0.3106], ["F", "4e", 0, 0.25, 0.9384], ["F", "16j", 0.192, 0.0496, 0.1212]], "relaxed_in": "r²SCAN+U (U = 1 eV on V)", "starting_structure": "a guess, made by putting other elements into another crystal's structure, with its cell estimated from like compounds, by learned potentials and a fit to DFT's volumes"}, "ground_state": {"method": "r²SCAN+U", "program": "dft", "energy_above_hull_meV_per_atom": 0, "magnetic_order": "ferrimagnetic", "kind_of_order_is_decided_in_this_method": false}, "notes_on_the_results": {"notes": ["The anisotropy is not settled, since the spins' response to spin–orbit coupling comes out unstable. An unstable response may be the method's fault, or the calculated collinear order may be no minimum.", "The remaining notes are on the crystal's structure and ground state.", "The magnetic order is undecided, since the lowest states are too close to rank with confidence.", "The gap depends on the order: in r²SCAN+U and on the same k-points, another state, with opposed spins and no net moment, has a gap that is 0.08 eV wider.", "In its magnetic order, a distortion shifts atoms by up to 0.01 Å, which is averaged out in the structure that is given.", "The crystal has moments on Cu, which has no U, and in our tests on such compounds the gap in r²SCAN+U was typically a third of HSE06's."]}, "run_times": {"this_calculation": ["r²SCAN single point with force-theorem magnetic anisotropy, stopped by an error, 3 runs (18 atoms, 60 k-points, spin-polarised): 52 s to 2.4 min each on 16 vCPUs (Intel Xeon), summing to 5.0 min."]}}